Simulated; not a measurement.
{"formula": "ZrTi3Fe4", "space_group": "P4/mmm", "property": "Bader charges", "method": {"name": "r²SCAN, with Bader's analysis of the density", "program": "our DFT code", "known_error": "In our tests on over 100 crystals, our DFT code's and VASP's mean charges of an element differed by 0.01 e in the median, and by about 0.3 e at most, in perchlorates, where our DFT code's match a calculation with all the electrons."}, "notes": ["A Bader charge is not an oxidation state: in a salt it's usually smaller, and in an alloy it also counts how the atoms share the space.", "Our own script averages the atoms' charges, and gives any maximum of the density on a bond between two like atoms of a non-metal or metalloid to those atoms.", "Electrons between the atoms, as in an electride, count as an atom's unless the density has a maximum there.", "The remaining notes are on the crystal's structure and ground state.", "r²SCAN puts the magnetic metals Cr, Fe and Co too low in energy beside many of their compounds, so one that has been made can seem unstable, most of all where that element is among its competing phases.", "r²SCAN can give a metal moments that are too large, or that the real one lacks, and can choose the wrong order."], "values": {"mean_charges_e": {"Zr": 1.21, "Ti": 1.18, "Fe": -1.19}, "mean_basin_volumes_Å3": {"Zr": 13.8, "Ti": 10.6, "Fe": 17.4}}, "structure": {"cell": {"a": 4.333, "c": 6.126}, "sites": [["Zr", "1a", 0, 0, 0], ["Ti", "1b", 0, 0, 0.5], ["Ti", "1c", 0.5, 0.5, 0], ["Ti", "1d", 0.5, 0.5, 0.5], ["Fe", "4i", 0, 0.5, 0.2596]], "relaxed_in": "r²SCAN", "starting_structure": "a calculated one from the Alexandria database"}, "ground_state": {"method": "r²SCAN", "program": "our DFT code", "energy_above_hull_meV_per_atom": 76, "magnetic_order": "ferrimagnetic"}, "run_times": {"this_property": ["Our DFT code, r²SCAN single point with Bader charges (8 atoms, 768 k-points, spin-polarised): 85 s on 4 vCPUs (AMD EPYC)."]}}